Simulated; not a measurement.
{"formula": "NaCdAlF6", "space_group": "Pnma", "property": "electric field gradients and quadrupole couplings", "method": {"name": "r²SCAN", "program": "dft", "known_error": "In our tests on 74 crystals, 83 quadrupole couplings of various elements lay typically 10% from the measured ones, and within 25% four times in five, though small ones can be far off."}, "notes": ["The gradients are for atoms at rest. Vzz is the tensor's principal value of largest size. A coupling is the size of eQVzz/h, for the isotope's tabulated quadrupole moment Q (Stone, IAEA, INDC(NDS)-0833, 2021). A site's number counts its element's sites in the structure's order.", "The remaining notes are on the crystal's structure and ground state.", "The gap of a halide in r²SCAN is typically 25 to 35% too narrow, by our tests."], "caution": "Some of these results are doubtful; see the notes after them.", "structure": {"cell": {"a": 12.444, "b": 3.643, "c": 9.906}, "sites": [["Na", "4c", 0.086, 0.25, 0.175], ["Cd", "4c", 0.3799, 0.25, -0.0019], ["Al", "4c", 0.1638, 0.25, 0.8182], ["F", "4c", 0.0252, 0.25, 0.8529], ["F", "4c", 0.0415, 0.25, 0.4003], ["F", "4c", 0.1436, 0.25, 0.6366], ["F", "4c", 0.1988, 0.25, 0.9949], ["F", "4c", 0.3081, 0.25, 0.7847], ["F", "4c", 0.334, 0.25, 0.3114]], "relaxed_in": "r²SCAN", "starting_structure": "a measured one from the Crystallography Open Database"}, "values": {"sites": {"Na": {"Vzz_1e21_V_per_m2": 0.61, "asymmetry": 0.57, "isotope": "23Na", "quadrupole_coupling_size_MHz": 1.53, "highest_NQR_line_MHz": 0.806}, "Cd": {"Vzz_1e21_V_per_m2": 3.55, "asymmetry": 0.93}, "Al": {"Vzz_1e21_V_per_m2": 1.48, "asymmetry": 0.85, "Vzz_axis": "along b (towards a neighbouring F)", "isotope": "27Al", "quadrupole_coupling_size_MHz": 5.26, "highest_NQR_line_MHz": 1.43}, "F1": {"Vzz_1e21_V_per_m2": 6.6, "asymmetry": 0.18}, "F2": {"Vzz_1e21_V_per_m2": -2.97, "asymmetry": 0.03}, "F3": {"Vzz_1e21_V_per_m2": -7.35, "asymmetry": 0.74}, "F4": {"Vzz_1e21_V_per_m2": -5.82, "asymmetry": 0.89}, "F5": {"Vzz_1e21_V_per_m2": 4.96, "asymmetry": 0.87}, "F6": {"Vzz_1e21_V_per_m2": 11.3, "asymmetry": 0.08}}}, "ground_state": {"method": "r²SCAN", "program": "dft", "energy_above_hull_meV_per_atom": 0, "magnetic_order": "none"}, "notes_on_the_results": {"notes": ["By Löwdin's projections, Al's p orbital along the axis of Vzz holds 0.37 electrons, and the two across it 0.37 each on average. These counts move charge from anions to cations, so they compare only between sites with like neighbours, and to about 0.03 electron. In our tests an imbalance of under 0.2 electron followed the gradient poorly.", "Where the asymmetry is near 1, Vzz's sign and axis say little."]}, "run_times": {"this_property": ["r²SCAN single point with electric field gradients (36 atoms, 80 k-points): 12 s on 16 vCPUs (AMD EPYC).", "r²SCAN single point (36 atoms, 80 k-points): 21 s on 16 vCPUs (AMD EPYC).", "Together these used 8.8 vCPU-minutes."]}}